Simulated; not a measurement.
{"formula": "LaTiTaO6", "space_group": "C2", "property": "piezoelectric response", "method": {"name": "r²SCAN, from the Berry phases and stresses of strained cells, the Born charges and the vibrations at Γ, at 0 K", "program": "dft", "known_error": "In our tests of r²SCAN on three crystals like wurtzite, d₃₃ was 2 to 20% from the measured one, and a soft crystal's coefficients, or those whose electrons' and atoms' parts largely cancel, can be much further off."}, "notes": ["The coefficients are the independent ones of one domain, in Voigt's notation, with x along a and y in the plane of a and b. e is for a held strain, and d for a free crystal. Both change sign in the inverted crystal.", "The values leave out spin–orbit coupling.", "The remaining notes are on the crystal's structure and ground state.", "In a wide-gap oxide of Ti, V, Nb, Ta, Mo or W, the gap in r²SCAN is typically 0 to 15% below the measured edge of absorption, by our tests."], "values": {"largest_longitudinal_e_C_per_m2": 0.15, "largest_longitudinal_d_pC_per_N": 1.4, "largest_shear_d_pC_per_N": 2.4, "size_of_hydrostatic_d_pC_per_N": 0.2, "largest_longitudinal_g_mV_m_per_N": 5.2, "largest_thickness_coupling_k2_percent": 0.0, "largest_shear_thickness_coupling_k2_percent": 0.1, "largest_clamped_film_e31f_C_per_m2": 0.26, "largest_harvesting_figure_GPa": 0.25, "e_C_per_m2": {"e14": 0.1, "e16": -0.02, "e21": -0.04, "e22": 0.15, "e23": -0.13, "e25": 0.07, "e34": -0.04, "e36": 0.08}, "d_pC_per_N": {"d14": 1.2, "d16": -0.2, "d21": 0.0, "d22": 1.4, "d23": -1.2, "d25": 0.6, "d34": -0.3, "d36": 2.2}, "elastic_constants_GPa": {"C11": 178, "C12": 67.6, "C13": 101, "C22": 227, "C23": 129, "C33": 237, "C44": 76.5, "C55": 73.7, "C66": 36.2, "C15": -31.2, "C25": -17.8, "C35": -46.6, "C46": -7.9}}, "structure": {"cell": {"a": 11.226, "b": 8.861, "c": 5.272, "beta": 115.09}, "sites": [["La", "2a", 0, 0, 0], ["La", "2b", 0, 0.3877, 0.5], ["Ti", "4c", 0.2365, 0.6112, 0.2022], ["Ta", "4c", 0.2336, 0.7755, 0.6989], ["O", "4c", 0.1405, 0.1536, 0.4007], ["O", "4c", 0.1411, 0.2347, 0.8997], ["O", "4c", 0.1418, 0.6124, 0.7944], ["O", "4c", 0.1413, 0.7723, 0.2887], ["O", "4c", 0.1412, 0.9398, 0.7733], ["O", "4c", 0.146, 0.4515, 0.2789]], "relaxed_in": "r²SCAN", "starting_structure": "a calculated one from the Materials Project"}, "ground_state": {"method": "r²SCAN", "program": "dft", "energy_above_hull_meV_per_atom": 16, "magnetic_order": "none"}, "notes_on_the_results": {"notes": ["The longitudinal e is largest in size along b, at +0.15 C/m². Of that, −0.05 comes from the electrons with the atoms held, and +0.20 from the atoms' shifts, to which the vibration at 248 cm⁻¹ (78% O and 19% Ta, by kinetic energy) gives +0.25.", "A plate's most nearly longitudinal thickness vibration has a coupling k² of under 0.1%, however the plate is cut. A shear thickness vibration's k² is up to 0.1%, with the normal along (x, y, z) = (−0.08, 0.84, 0.53). Its motion is along (x, y, z) = (−0.51, −0.57, 0.64), with an e of 0.14 C/m² in size and a stiffness at zero field of 62.6 GPa. The static permittivity along that normal is 29.2.", "In a film that its substrate holds in the plane, the transverse coefficient e₃₁,f, which is the charge on its faces for a stretch in the plane, is up to 0.26 C/m² in size, with the film's normal along b. With that normal, e₃₁,f is −0.26 C/m² for a stretch along (x, y, z) = (−0.45, 0.00, 0.90), against −0.04 for one across that. Of the −0.26, +0.08 comes from the electrons with the atoms held, and −0.34 from the atoms' shifts, to which the vibration at 248 cm⁻¹ (78% O and 19% Ta, by kinetic energy) gives −0.32. The harvesting figure e₃₁,f²/ε is up to 0.25 GPa, with the normal along b, where the film's relative permittivity is 29.8.", "In size, the largest longitudinal d is 1.4 pC/N, along b. The largest voltage coefficient g of a plate with electrodes on its faces, which is d over the free crystal's permittivity, both along its normal, is 5.2 mV m/N, along b. The largest shear coefficient of any cut is 2.4 pC/N in size, with the field along (x, y, z) = (−0.07, 0.82, 0.57), and the shear in a plane that contains the field. The hydrostatic coefficient, which is the polarisation that an equal pressure on all sides gives, is 0.2 pC/N in size. For a field along the polar axis, in whichever sense gives the larger result, the least of the three principal strain coefficients is −1.3 pC/N.", "The remaining notes are on the crystal's structure and ground state.", "The crystal lies 16 meV per atom above another structure of this formula, one from the Materials Project in space group Pna2_1."]}, "run_times": {"this_property": ["r²SCAN DFPT Γ-point phonons, permittivity and Born charges with their ground state (18 atoms, 36 k-points, further k-points of its own for the field's response): 99 s on 16 vCPUs (Intel Xeon).", "r²SCAN single point with Berry-phase polarisation, 5 runs (18 atoms, 80 k-points): 36 to 37 s each on 4 vCPUs (Intel Xeon), summing to 3.0 min.", "r²SCAN single point with Berry-phase polarisation, 4 runs (18 atoms, 80 k-points): 13 to 23 s each on 16 vCPUs (Intel Xeon), summing to 73 s.", "Together these used 58 vCPU-minutes."]}}